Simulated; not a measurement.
{"formula": "Sr3As4", "space_group": "Fdd2", "property": "relaxed structure and formation energy", "method": {"name": "r²SCAN+rVV10", "program": "dft", "known_error": "On compounds with a large volume per atom in our tests, it missed measured formation enthalpies by 0.06 eV per atom and volumes by 1.7% on average. Its competing phases and elements may have used one too. Put on one zero, their energies agreed within 0.13 meV per atom in nine of ten, but about one magnetic run in fifty ended in another state."}, "notes": ["A learned potential took the relaxation's first steps, and DFT finished it. No distortion of lower symmetry was looked for, except any that an order of spins or orbitals brings, so the crystal may be unstable against one.", "The hull is built from a list of measured and predicted phases of these elements, in the same method. Most of those were relaxed by a learned potential and then loosely by DFT, which in a few left the potential's cell as it was.", "A label such as Sr1 counts that element's sites, in the structure's order.", "The formation energy is relative to fcc Sr (ferromagnetic in r²SCAN+rVV10, unlike the real metal; the moments lower that metal by about 8 meV per Sr atom) and grey As."], "caution": "Some of these results are doubtful; see the notes after them.", "structure": {"cell": {"a": 14.845, "b": 17.854, "c": 5.975}, "sites": [["Sr", "8a", 0, 0, 0], ["Sr", "16b", 0.002, 0.1672, 0.4745], ["As", "16b", 0.0859, 0.3299, 0.4811], ["As", "16b", 0.0859, 0.4978, 0.001]], "relaxed_in": "r²SCAN+rVV10", "before_relaxation": {"source": "a measured one from the Crystallography Open Database", "space_group": "Fdd2", "cell": {"a": 14.84, "b": 17.89, "c": 5.97}, "sites": [["Sr", "8a", 0, 0, 0], ["Sr", "16b", 0.002, 0.1675, 0.4723], ["As", "16b", 0.0861, 0.3295, 0.4822], ["As", "16b", 0.0858, 0.4971, 0.0051]]}}, "values": {"formation_energy_eV_per_atom": -1.163, "energy_above_hull_meV_per_atom": 0, "cohesive_energy_eV_per_atom": 3.75, "band_gap_eV": 0.83, "gap_is_direct": false, "least_direct_gap_eV": 1.07, "density_g_per_cm3": 4.72, "volume_Å3_per_atom": 28.28, "magnetic_order": "none", "dimensions_of_bonding": 3, "is_polar": true, "nearest_neighbours_Å": {"As–As": 2.47, "Sr–As": 3.14}, "neighbours": {"Sr1": "8 As at 3.14 to 3.30 Å", "Sr2": "8 As at 3.16 to 3.30 Å", "As1": "1 As at 2.47 Å and 6 Sr at 3.14 to 3.30 Å", "As2": "2 As at 2.47 and 2.55 Å (117° apart) and 6 Sr at 3.19 to 3.27 Å"}, "lowest_mixture_of_other_formulas": [{"formula": "Sr2As3", "space_group": "P2_1/c", "share_of_atoms": 0.714, "formation_energy_eV_per_atom": -1.094, "structure_is_by_analogy": true}, {"formula": "SrAs", "space_group": "P-62m", "share_of_atoms": 0.286, "formation_energy_eV_per_atom": -1.297, "structure_is_from": "the Materials Project"}], "energy_above_that_mixture_meV_per_atom": -11}, "measured": ["Measured at an unlisted temperature: a = 14.840 Å, b = 17.890 Å and c = 5.970 Å (Zeitschrift für Naturforschung B 32, 1368, 1977; COD 7221205). The relaxed volume is 0.1% smaller. In the measured cell, the relaxed fractional coordinates put every atom within 0.03 Å of its measured place.", "Measured: volume 28.30 Å³/atom (diffraction)."], "notes_on_the_results": {"notes": ["Through its 8 As, Sr1 shares faces with 6 Sr, edges with 6 Sr, and corners with 8 Sr. Through its 8 As, Sr2 shares faces with 7 Sr, edges with 5 Sr, and corners with 8 Sr.", "No other structure of this formula was found to lie lower.", "The relaxed crystal is itself among the listed phases, one from the Materials Project, and the Materials Project or the COD lists a sample in its space group.", "No moments survive from a start with parallel spins.", "The band gap is indirect, from a point near k = (0, 0, 0.44) to Γ. The least direct gap lies at Γ. Here k is in the reciprocal axes of the conventional cell.", "At its size, the gap in r²SCAN+rVV10 is typically 20 to 40% too narrow, by our tests, and can be under half the real one."]}, "run_times": {"relaxation_and_ground_state": ["r²SCAN+rVV10 single point (14 atoms, 24 k-points, spin-polarised): 26 s on 4 vCPUs (AMD EPYC).", "r²SCAN+rVV10 single point (14 atoms, 160 k-points): 16 s on 16 vCPUs (AMD EPYC).", "r²SCAN+rVV10 relaxation (14 atoms, 48 k-points, 5 steps): 14 s on 16 vCPUs (AMD EPYC).", "r²SCAN+rVV10 single point with band energies, 2 runs (14 atoms, 81 k-points): 13 s (bands at 18 k-points) and 26 s (bands at 89 k-points) on 16 vCPUs (AMD EPYC).", "Together these used 20 vCPU-minutes."]}}